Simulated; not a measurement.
{"formula": "CdMn3Cl8", "space_group": "R-3m", "property": "magnetic ground state among collinear orders", "method": {"name": "r²SCAN+U+rVV10 (U = 1.7 eV on Mn)", "program": "dft", "known_error": "On oxides and halides with a U in our tests, it told rightly whether a magnet has a net moment or is an antiferromagnet in 158 of 184, missed measured ordered moments by 0.3 μB on average, and gave an order to 10 of 11 that really have none. Its competing phases and elements may have used any of our builds. Put on one zero, their energies agreed within 0.13 meV per atom in nine of ten, but about one magnetic run in fifty ended in another state."}, "notes": ["The moments are spins alone, and a site's is that within a sphere whose radius is about 0.4 of its atom's shortest bond.", "A label such as Cl2 counts that element's sites, in the structure's order.", "In our tests on five chlorides and bromides, the gap in r²SCAN with a U was up to 1.5 eV too narrow."], "caution": "Some of these results are doubtful; see the notes after them.", "structure": {"cell": {"a": 7.459, "c": 17.439}, "sites": [["Cd", "3a", 0, 0, 0], ["Mn", "9e", 0.5, 0, 0], ["Cl", "6c", 0, 0, 0.2538], ["Cl", "18h", 0.1621, 0.8379, 0.5861]], "relaxed_in": "r²SCAN+U+rVV10 (U = 1.7 eV on Mn)", "starting_structure": "a calculated one from the Alexandria database"}, "values": {"magnetic_order": "antiferromagnetic", "kind_of_order_is_decided_in_this_method": true, "net_moment_μB_per_formula_unit": 0.0, "site_moments_μB": {"Mn": [4.51, -4.51], "Cl2": [0.05, -0.05], "Cl1": [0.08, -0.08]}, "list_of_orders": [{"order": "the ground state's order (spins opposed in none of the Mn–Mn pairs at 3.73 Å, all at 6.20 Å and none at 6.46 Å)", "energy_meV_per_magnetic_atom": -0.5}, {"order": "parallel spins", "energy_meV_per_magnetic_atom": 0}, {"order": "spins opposed in 1/3 of the Mn–Mn pairs at 3.73 Å, 1/3 at 6.20 Å and 2/3 at 6.46 Å", "energy_meV_per_magnetic_atom": 0.4}, {"order": "spins opposed in 2/3 of the Mn–Mn pairs at 3.73 Å, 1/3 at 6.20 Å and 1/3 at 6.46 Å", "energy_meV_per_magnetic_atom": 1.4}]}, "ground_state": {"method": "r²SCAN+U+rVV10", "program": "dft", "energy_above_hull_meV_per_atom": 3}, "notes_on_the_results": {"notes": ["By their coarse meshes of k-points, the list's energies can be several meV off.", "The crystal's relaxation began in space group C2/m with 12 atoms in the primitive cell, and ended within 0.03 Å of the higher symmetry of space group R-3m.", "Spins are parallel out to 3.73 Å, and opposed in all of the Mn–Mn pairs at 6.20 Å and in none at 6.46 Å. The spins form alternating (001) layers, 5.8 Å apart.", "This is the lowest state found from 12 collinear starts. The list's distances and energies, per Mn, are from rougher runs with fewer k-points, on the structure relaxed from parallel spins. With the two compared states relaxed and with the full k-points, this state lies 0.5 meV per Mn below parallel spins. The list leaves out further states, from +1.6 up."]}}